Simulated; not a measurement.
{"formula": "CuBSe2", "space_group": "I-42d", "property": "electric field gradients and quadrupole couplings", "method": {"name": "r²SCAN", "program": "dft", "known_error": "In our tests on 74 crystals, 83 quadrupole couplings of various elements lay typically 10% from the measured ones, and within 25% four times in five, though small ones can be far off."}, "notes": ["The gradients are for atoms at rest. Vzz is the tensor's principal value of largest size. A coupling is the size of eQVzz/h, for the isotope's tabulated quadrupole moment Q (Stone, IAEA, INDC(NDS)-0833, 2021).", "The remaining notes are on the crystal's structure and ground state.", "r²SCAN puts Cu's and Ag's filled d levels too high, so such a compound's gap is typically 0.6 to 1.1 eV too narrow, and can close."], "caution": "Some of these results are doubtful; see the notes after them.", "structure": {"cell": {"a": 5.287, "c": 9.67}, "sites": [["Cu", "4a", 0, 0, 0], ["B", "4b", 0, 0, 0.5], ["Se", "8d", 0.2964, 0.25, 0.125]], "relaxed_in": "r²SCAN", "starting_structure": "a calculated one from the Materials Project"}, "values": {"sites": {"Cu": {"Vzz_1e21_V_per_m2": 2.82, "asymmetry": 0.0, "Vzz_axis": "along c", "isotope": "63Cu", "quadrupole_coupling_size_MHz": 15.0, "highest_NQR_line_MHz": 7.49}, "B": {"Vzz_1e21_V_per_m2": 0.04, "asymmetry": 0.0, "isotope": "11B", "quadrupole_coupling_size_MHz": 0.039, "highest_NQR_line_MHz": 0.02}, "Se": {"Vzz_1e21_V_per_m2": -25.3, "asymmetry": 0.86}}}, "ground_state": {"method": "r²SCAN", "program": "dft", "energy_above_hull_meV_per_atom": 42, "magnetic_order": "none"}, "notes_on_the_results": {"notes": ["By Löwdin's projections, Cu's d orbitals hold 9.84 electrons, and dxy + dx²−y² − (dxz + dyz)/2 − dz² is −0.01, with z along the axis of Vzz. These counts move charge from anions to cations, so they compare only between sites with like neighbours, and to about 0.03 electron. A positive imbalance makes Vzz more positive, but uneven p orbitals, which aren't counted, often outweigh it.", "Where the asymmetry is near 1, Vzz's sign and axis say little."]}, "run_times": {"this_property": ["r²SCAN single point with electric field gradients (8 atoms, 288 k-points): 6 s on 4 vCPUs (AMD EPYC).", "r²SCAN single point (8 atoms, 288 k-points): 8 s on 4 vCPUs (AMD EPYC).", "Together these used 56 vCPU-seconds."]}}